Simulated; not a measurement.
{"formula": "SrAu2SiTe4", "space_group": "I222", "property": "electronic permittivity and Born charges", "method": {"name": "HSE06 perturbation theory, with the ions held, on the structure from r²SCAN+rVV10", "program": "dft", "known_error": "In our tests of HSE06 on 19 crystals without moments, the electronic permittivity was typically 2% from the measured one, and at worst 35% too low."}, "notes": ["The structure's stability wasn't tested in HSE06.", "The remaining notes are on the crystal's structure and ground state.", "The ground state's two gaps alone don't show whether spin–orbit coupling has inverted the bands.", "Without spin–orbit coupling, a narrow gap in r²SCAN+rVV10 of a compound of Sb, Te, Hg or Tl can be too wide as well as too narrow."], "caution": "Some of these results are doubtful; see the notes after them.", "values": {"electronic_permittivity": null, "refractive_index": null, "principal_refractive_indices": null, "birefringence": null, "reflectance_below_the_gap": null, "electronic_polarisability_Å3_per_formula_unit": null, "electronic_permittivity_tensor": null, "born_charges_e": null}, "structure": {"cell": {"a": 7.181, "b": 8.289, "c": 8.372}, "sites": [["Sr", "2a", 0, 0, 0], ["Au", "4h", 0.5, 0.3236, 0], ["Si", "2d", 0, 0.5, 0], ["Te", "8k", 0.2019, 0.3261, 0.1796]], "relaxed_in": "r²SCAN+rVV10", "starting_structure": "a calculated one from the Alexandria database"}, "ground_state": {"method": "r²SCAN+rVV10", "program": "dft", "energy_above_hull_meV_per_atom": 60, "magnetic_order": "none"}, "notes_on_the_results": {"notes": ["The numbers that follow are only as calculated, and are too unsure to count as results. The response to a field didn't converge with the k-points of our usual mesh, and no finer one was run.", "Electronic permittivity ε∞, with the ions held: 9.33 along a, 6.66 along b and 7.85 along c, with a mean of 7.94. Well below the gap and above the vibrations, the mean gives a refractive index of 2.819, and the birefringence is 0.474.", "Born charges in e, as means over directions: Sr +2.78 (principal values +2.24, +2.92 and +3.19), Au +0.62 (principal values +0.09, +0.71 and +1.07), Si +2.09 (principal values +1.36, +2.10 and +2.83), Te −1.53 (principal values −2.02, −1.35 and −1.23).", "Where the gap without exact exchange is narrow or closed, as it is here, HSE06's electronic permittivity can be far off.", "Spin–orbit coupling may invert the bands, and these values, which leave it out, could then be far off."]}, "run_times": {"this_property": ["HSE06 single point (8 atoms, 32 k-points): 18 s on 16 vCPUs (AMD EPYC).", "HSE06 DFPT permittivity and Born charges with their ground state (8 atoms, 32 k-points): 8.7 min on 16 vCPUs (AMD EPYC).", "Together these used 2.4 vCPU-hours."]}}